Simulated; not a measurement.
{"formula": "BaSnF4", "space_group": "P4/nmm", "property": "effective masses", "method": {"name": "r²SCAN+rVV10 without spin–orbit coupling or phonons, as the bare bands' conductivity masses, averaged over each edge's carriers at 300 K", "program": "The DFT code and BoltzTraP2 26.3.1", "known_error": "In our tests against HSE06 with spin–orbit coupling, r²SCAN's mean masses were 8% off for the electrons of 12 semiconductors and 13% off for the holes of nine, which were mostly too light."}, "notes": ["A carrier's mass is the harmonic mean over directions.", "The distance to the next band is the least at one k-point, among the states within 0.1 eV of the edge.", "Values are capped at 50 mₑ. A heavier mass is only rough, and the interpolation's noise can make it far too light.", "Coordinates of k are in the reciprocal axes of the conventional cell.", "The remaining notes are on the crystal's structure and ground state.", "The gap of a halide in r²SCAN+rVV10 is typically 25 to 35% too narrow, by our tests."], "caution": "Some of these results are doubtful; see the notes after them.", "values": {"electron_mass_mₑ": 0.66, "electron_masses_by_direction_mₑ": {"in the ab plane": 0.45, "along c": 19}, "electron_density_of_states_mass_mₑ": 1.9, "effective_density_of_conduction_states_at_300_K_per_cm3": 6.6e+19, "conduction_bottom_at": "M", "distance_to_the_next_conduction_band_eV": 0.0, "hole_mass_mₑ": 2.5, "hole_masses_by_direction_mₑ": {"in the ab plane": 1.7, "along c": "over 50"}, "hole_density_of_states_mass_mₑ": 9.2, "effective_density_of_valence_states_at_300_K_per_cm3": 7.1e+20, "valence_top_at": "near k = (0.26, 0.26, 0.5)", "distance_to_the_next_valence_band_eV": 0.19}, "structure": {"origin_choice": 2, "cell": {"a": 4.307, "c": 10.823}, "sites": [["Ba", "2c", 0.25, 0.25, 0.1367], ["Sn", "2c", 0.25, 0.25, 0.6199], ["F", "2a", 0.75, 0.25, 0], ["F", "2c", 0.25, 0.25, 0.8116], ["F", "4f", 0.75, 0.25, 0.3186]], "relaxed_in": "r²SCAN+rVV10", "starting_structure": "a calculated one from the Materials Project"}, "ground_state": {"method": "r²SCAN+rVV10", "program": "dft", "energy_above_hull_meV_per_atom": 0, "magnetic_order": "none"}, "notes_on_the_results": {"notes": ["Two bands meet at the conduction bottom.", "Holes, whose edge lies at a point near k = (0.26, 0.26, 0.5): 1.68 mₑ in the ab plane and 530 along c, with a harmonic mean of 2.51. Their density-of-states mass, with all bands and valleys, is 9.24 mₑ. At the edge's own wavevector, the next band lies 0.89 eV lower. Among the states within 0.1 eV of the edge, that vertical distance falls to about 0.19 eV.", "HSE06 puts the valence top near k = (0.26, 0.26, 0), so the holes' masses may differ from these."]}, "run_times": {"this_property": ["r²SCAN+rVV10 single point with band energies, 2 runs (12 atoms, 64 k-points): 11 s (bands at 2 k-points) and 16 s (bands at 40 k-points) on 4 vCPUs (Intel Xeon).", "r²SCAN+rVV10 single point with band energies, 5 runs (12 atoms, 64 k-points): from 14 s (bands at 207 k-points) to 19 s (bands at 243 k-points) on 16 vCPUs, summing to 81 s.", "BoltzTraP2, band interpolation and Boltzmann transport (12 atoms, 4 bands, 697 irreducible k-points): 17 s on 4 vCPUs (Intel Xeon).", "Together these used 25 vCPU-minutes."]}}